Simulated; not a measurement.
{"formula": "CuTe", "space_group": "Pmmn", "property": "the elastic constants, and the bulk, shear and Young's moduli, in a hybrid", "method": {"name": "small strains in a hybrid, starting from the crystal as relaxed in r²SCANh", "program": "dft", "run_in": "r²SCANh", "as_run": ["The DFT code strained the relaxed crystal in r²SCANh. Its stresses are corrected for a coarse k-mesh by runs of r²SCAN. r²SCAN has next to no gap there, so a second coarse mesh checks that correction. With unscreened exchange a metal's shear constants may be further off."], "by_quantity": ["bulk modulus: r²SCANh, Hill's mean"], "in_general": "The crystal is strained slightly along each independent direction, in the hybrid that relaxed it and its own magnetic order. Each cell's atoms are relaxed on a coarse k-mesh, and r²SCAN's change of stress on a fine one corrects for that, except in a magnetic or correlated insulator, or where a strain nearly closes r²SCAN's gap. The moduli are Hill's means at 0 K. The DFT code relaxes the crystal and each strained cell's atoms, and gives the stresses. Our own scripts combine them and fit the constants.", "caveats": ["Those differ slightly, which adds to the error of any difference between the runs, and can by itself fail a check."]}, "caution": "Some of these results are doubtful; see the notes after them.", "structure": {"origin_choice": 2, "cell": {"a": 3.205, "b": 4.042, "c": 7.331}, "sites": [["Cu", "2a", 0.25, 0.25, 0.0373], ["Te", "2b", 0.25, 0.75, 0.2594]], "relaxed_in": "r²SCANh", "starting_structure": "a measured one from the Crystallography Open Database"}, "values": {"bulk_modulus_in_GPa": 22, "shear_modulus_in_GPa": 14, "Young's_modulus_in_GPa": 34}, "notes_on_the_results": {"notes": ["The DFT code strained the relaxed crystal in r²SCANh. Its stresses are corrected for a coarse k-mesh by runs of r²SCAN. r²SCAN has next to no gap there, so a second coarse mesh checks that correction. With unscreened exchange a metal's shear constants may be further off.", "Elastic constants in GPa (atoms relaxed under strains of about 2%, x along a and y in the plane of a and b): C₁₁ = 55.5, C₁₂ = 25.3, C₁₃ = 6.1, C₂₂ = 87.7, C₂₃ = 8.9, C₃₃ = 19.7, C₄₄ = 9.5, C₅₅ = 6.8, C₆₆ = 20.8.", "A polycrystal, by Hill's mean: bulk modulus 21.8 GPa, shear modulus 13.5 GPa, Young's modulus 33.6 GPa, Poisson's ratio 0.24. The crystal is so anisotropic that the mean is only a rough guide, since Reuss's and Voigt's bounds put the bulk modulus between 16.5 and 27.1 GPa and the shear modulus between 11.4 and 15.6 GPa.", "With 495 k-points on the coarse mesh in place of 256, the bulk and shear moduli are 21.8 and 13.3 GPa, and single strains' stiffnesses move by up to 10%.", "Held at r²SCANh's lattice and not its own, and with its atoms relaxed, r²SCAN gives a bulk modulus of 21.4 GPa and a shear modulus of 12.7 GPa."], "on_the_method": {"caveats": ["With 495 k-points on the coarse mesh in place of 256, the bulk and shear moduli are 21.8 and 13.3 GPa, and single strains' stiffnesses move by up to 10%."]}}, "run_times": {"this_calculation": ["r²SCAN relaxation in a fixed cell for the elastic constants, 7 runs (4 atoms, 4,140 k-points): from 46 s to 5.8 min (both of those: 5 steps) on 16 vCPUs, summing to 18 min.", "r²SCANh relaxation in a fixed cell for the elastic constants, 6 runs (4 atoms, 256 k-points): from 2.7 min to 11 min (both of those: 4 steps) on 16 vCPUs, summing to 32 min.", "r²SCAN single point for the elastic constants, 12 runs (4 atoms): from 5 s (256 k-points) to 8 s (495 k-points) on 4 vCPUs (AMD EPYC), summing to 74 s.", "r²SCAN single point for the elastic constants, 6 runs (4 atoms, 4,140 k-points): 13 to 31 s each on 16 vCPUs, summing to 1.9 min.", "r²SCANh single point for the elastic constants, 6 runs (4 atoms, 495 k-points): 96 s to 8.5 min each on 16 vCPUs, summing to 20 min.", "Together these used 19 vCPU-hours."]}}